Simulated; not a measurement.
{"formula": "CaNiZn", "space_group": "Pnma", "property": "Bader charges", "method": {"name": "r²SCAN, with Bader's analysis of the density", "program": "our DFT code", "known_error": "In our tests on over 100 crystals, our DFT code's and VASP's mean charges of an element differed by 0.01 e in the median, and by about 0.3 e at most, in perchlorates, where our DFT code's match a calculation with all the electrons."}, "notes": ["A Bader charge is not an oxidation state: in a salt it's usually smaller, and in an alloy it also counts how the atoms share the space.", "Our own script averages the atoms' charges, and gives any maximum of the density on a bond between two like atoms of a non-metal or metalloid to those atoms.", "Electrons between the atoms, as in an electride, count as an atom's unless the density has a maximum there."], "values": {"mean_charges_e": {"Ca": 1.32, "Ni": -0.88, "Zn": -0.43}, "mean_basin_volumes_Å3": {"Ca": 13.8, "Ni": 21.0, "Zn": 19.7}}, "structure": {"cell": {"a": 7.045, "b": 4.301, "c": 7.194}, "sites": [["Ca", "4c", 0.0098, 0.25, 0.1935], ["Ni", "4c", 0.3169, 0.25, 0.9108], ["Zn", "4c", 0.1764, 0.25, 0.5873]], "relaxed_in": "r²SCAN", "starting_structure": "a calculated one from the Alexandria database"}, "ground_state": {"method": "r²SCAN", "program": "our DFT code", "energy_above_hull_meV_per_atom": 35, "magnetic_order": "none"}, "run_times": {"this_property": ["Our DFT code, r²SCAN single point with Bader charges (12 atoms, 400 k-points): 57 s on 4 vCPUs (Intel Xeon)."]}}